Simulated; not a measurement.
{"material": "amorphous SiO₂/largely crystalline HfO₂ with an oxide layer of 75% Dy and 25% Al", "family": "dipole layers between amorphous silica and largely crystalline hafnia", "design": {"dopant": "Dy", "codopant": "Al", "share": 25}, "added_cations_1e14_per_cm2": {"Al": 1.81, "Dy": 5.44}, "method": "Learned potentials made this structure. NEP89 quenched the two films, and PET-MAD relaxed them, and then, with every mass set to 25 u, melted the middle of the stack at 5000 K, held it at 3200 K for 4.5 ps, cooled it to 1400 K in 9 ps and then to 100 K, and relaxed it. r²SCAN in our DFT code at 500 eV (PAW, Γ point, dipole correction) then relaxed it for up to 12 steps, towards 0.12 eV/Å. Atoms tagged 0 stayed where the potentials put them, and those tagged 2 moved as one body. The undoped stacks' and crystalline oxides' values were calculated beforehand in our DFT code, with the same PAW files. A threshold shift is the vacuum step of a blank, which is the same stack with a layer of HfO₂, less this stack's. The learned potential is poor for open 4f shells, so it melted Y in place of Dy, and only the DFT relaxation tells the two apart. There Dy is trivalent, with its 4f electrons held in the core, so their levels are left out of the gap.", "check_against_measurements": "This method missed its check: for six elements, differences between mean shifts were 0.32 V off, where 0.25 was allowed and predicting no change gives 0.44. That supports a large change's direction, and not its size. The other quantities are unchecked. Measured with Al alone, in other stacks: +40 mV for each 10¹⁴/cm² (Suarez-Segovia et al., IEEE Electron Device Letters), and +0.12 V for 0.56 nm of its oxide (Zheng et al., IEEE Transactions on Electron Devices, 2022). Measured with Dy alone, in other stacks: about −0.25 V from a 1 nm cap, of which an unknown share reached the interface (Van Elshocht et al., Journal of Vacuum Science and Technology B 27, 209, 2009).", "limits": "There is no silicon channel, gate metal or fixed charge, and the layer was put at the interface by hand. The potentials have no explicit long-range electrostatics. PET-MAD's energies favour large dipoles more than r²SCAN's do, so it probably exaggerates differences between layers. The slab's free faces can set its gap. The melt's height is fixed by an assumed volume for each oxide, which the added thickness mostly repeats.", "note": "This is one small glass. Its step scatters from glass to glass by 0.6 to 1.2 V, depending on the layer, so only the mean of many is a prediction. A state's shares are as our DFT code divides it among the atoms, and another division would give other shares.", "caution": "Some of these results are doubtful; see the notes after them.", "zero_of_the_shifts": "The blank only adds HfO₂ to HfO₂, which should shift nothing, yet its vacuum step lies 0.26 ± 0.05 V from that of the stack with no layer, for an unknown cause. So the zero of these shifts is unsure by about that much, and those from the blank were mostly more negative than the measured ones.", "threshold_shift_of_all_cells_V": {"mean": -0.287, "standard_error": 0.082, "cells": 128, "mean_from_the_stack_with_no_layer": -0.023}, "r2SCAN": {"vacuum_step_hafnia_less_silica_eV": -0.758, "slab_gap_eV": 3.735, "highest_filled_state_shares": {"O": 0.94, "Si": 0.04, "Hf": 0.0, "Dy": 0.01, "Al": 0.0}, "lowest_empty_state_shares": {"O": 0.56, "Si": 0.43, "Hf": 0.0, "Dy": 0.01, "Al": 0.0}, "threshold_shift_V": -1.064, "largest_force_left_eV_per_angstrom": 0.086, "dopants": {"Al": {"effective_coordination_number": 4.69, "oxygen_bond_angstrom": 1.826, "share_of_its_oxygens_on_Si": 0.11, "share_of_its_oxygens_on_Hf": 0.78}, "Dy": {"effective_coordination_number": 5.54, "oxygen_bond_angstrom": 2.27, "share_of_its_oxygens_on_Si": 0.6, "share_of_its_oxygens_on_Hf": 0.48}}, "Si_O_Si_bridges": 40, "oxygens_on_one_Si": 15, "O_O_bonds": 0}, "structure_from_the_learned_potentials": {"cell_angstrom": [10.5, 10.5, 29.0], "elements": "O O Si O O O O O O Si Si Si Si O O Si O Si O O O Si Si O O Si O O Si O O O O Si O Si Si O O Si O O O O O O O O Si O O O Si O O O O Si Si Si Si O Si Si O O O O O Si O O Hf O O Hf O Hf Hf O O O Hf Hf O O Hf O Hf O Hf O O O Hf O Hf O O O O O Hf O O O O O O O O O O O O O O O O Hf O O Hf Hf O O O Hf O O Hf Hf O O O Hf O O Hf Hf O Hf Hf Hf O O O Dy Dy O O Dy Dy Dy O O O O Al O O Al O Dy", "tags": "11001001010010001110111011101010100111100110100101100101011000010011101021212121212121112222221211111221222211121111211111121122221122221221212211111111111111111111", "positions_angstrom": [[9.747, 4.683, 14.035], [4.294, 8.491, 9.894], [0.344, 5.976, 6.23], [9.718, 9.804, 5.419], [1.056, 2.253, 10.633], [4.152, 6.838, 7.917], [7.251, 0.693, 5.303], [7.308, 5.447, 13.83], [0.529, 8.757, 7.537], [7.433, 0.395, 13.255], [0.458, 9.596, 8.91], [3.5, 6.407, 6.49], [5.908, 5.589, 12.983], [6.832, 5.11, 6.78], [0.654, 3.058, 7.962], [5.507, 4.121, 6.649], [7.112, 10.288, 9.759], [8.226, 9.445, 10.617], [7.86, 5.638, 9.174], [6.113, 8.684, 7.923], [2.918, 2.15, 8.716], [3.955, 3.295, 9.123], [7.72, 6.292, 10.672], [4.323, 5.068, 6.033], [1.754, 9.861, 14.01], [3.004, 10.354, 13.142], [3.096, 10.497, 19.766], [5.189, 3.599, 8.157], [1.267, 2.011, 9.04], [5.562, 2.706, 5.777], [8.899, 5.748, 11.662], [8.28, 10.356, 7.506], [8.44, 1.398, 14.121], [6.818, 10.139, 8.19], [4.544, 0.043, 5.387], [1.419, 2.255, 12.258], [3.832, 6.75, 14.81], [6.319, 5.88, 11.416], [9.645, 9.408, 9.827], [5.759, 1.071, 5.94], [3.595, 9.379, 7.537], [4.821, 6.797, 13.418], [3.701, 4.104, 10.39], [9.48, 6.137, 7.16], [1.7, 3.73, 12.826], [8.721, 3.647, 7.51], [3.735, 7.748, 5.528], [1.734, 9.211, 9.813], [0.486, 8.895, 5.903], [9.146, 7.289, 13.887], [7.74, 7.9, 10.628], [1.92, 6.02, 6.708], [4.563, 8.34, 8.341], [7.073, 9.692, 14.317], [1.916, 9.595, 5.458], [4.972, 4.286, 13.037], [0.292, 7.362, 5.334], [2.856, 8.431, 10.692], [9.971, 1.301, 14.594], [8.717, 0.44, 6.035], [3.476, 9.358, 5.909], [0.119, 4.393, 5.751], [10.071, 3.192, 6.746], [8.902, 5.834, 13.299], [9.642, 1.796, 6.033], [0.574, 0.648, 8.533], [2.415, 6.952, 11.033], [3.235, 9.307, 11.975], [6.302, 1.363, 12.716], [8.234, 5.179, 7.647], [8.319, 10.147, 12.059], [5.866, 0.78, 7.536], [6.634, 5.836, 22.17], [6.608, 5.582, 20.022], [4.885, 6.949, 21.879], [6.37, 6.829, 18.145], [6.633, 4.463, 23.642], [4.879, 3.997, 19.672], [1.387, 3.172, 23.27], [0.974, 0.018, 17.849], [3.136, 4.463, 23.641], [6.651, 0.289, 20.145], [8.386, 8.422, 23.266], [6.574, 1.955, 17.536], [1.388, 9.678, 21.684], [8.324, 0.469, 17.917], [8.342, 4.338, 19.443], [1.905, 5.404, 18.008], [3.134, 5.836, 22.168], [3.135, 9.713, 23.642], [10.135, 0.589, 22.166], [10.135, 4.466, 23.643], [3.136, 2.022, 23.697], [6.636, 7.272, 23.695], [1.101, 9.435, 19.525], [1.387, 4.427, 21.686], [0.136, 6.616, 17.99], [10.225, 5.581, 19.852], [3.413, 8.18, 15.483], [6.669, 3.066, 19.462], [8.148, 5.753, 17.915], [8.384, 4.427, 21.688], [8.386, 3.172, 23.27], [6.849, 8.07, 16.648], [10.135, 2.024, 23.694], [3.134, 7.272, 23.693], [4.885, 1.701, 21.88], [10.135, 7.275, 23.694], [10.099, 3.066, 19.58], [3.096, 0.172, 16.526], [4.503, 7.812, 18.631], [8.384, 9.677, 21.682], [5.211, 0.228, 18.031], [10.097, 0.391, 20.008], [3.138, 2.915, 19.909], [0.228, 8.002, 16.476], [8.385, 6.952, 21.879], [3.172, 5.557, 20.144], [4.715, 5.326, 18.14], [8.348, 9.746, 19.534], [3.419, 3.46, 15.567], [6.352, 3.742, 16.32], [3.132, 1.354, 18.121], [6.635, 0.586, 22.17], [1.503, 2.59, 17.968], [10.264, 2.414, 15.778], [10.134, 9.715, 23.636], [1.386, 8.422, 23.266], [4.885, 9.674, 21.685], [1.387, 1.704, 21.879], [10.092, 1.725, 18.038], [1.474, 4.052, 19.543], [4.886, 4.425, 21.684], [6.636, 2.022, 23.696], [6.636, 9.713, 23.641], [4.886, 8.42, 23.269], [4.614, 2.764, 17.875], [8.385, 1.703, 21.879], [3.135, 0.586, 22.17], [1.594, 9.432, 15.91], [1.385, 6.952, 21.878], [5.098, 9.527, 19.582], [10.134, 5.838, 22.17], [4.886, 3.171, 23.268], [1.866, 7.77, 18.737], [6.858, 8.343, 19.409], [9.848, 8.376, 19.155], [8.47, 4.328, 15.885], [1.337, 4.269, 15.196], [8.47, 3.009, 17.68], [0.314, 1.595, 13.23], [4.92, 2.247, 14.099], [5.245, 9.702, 15.813], [8.682, 8.639, 15.415], [4.287, 0.096, 14.053], [2.784, 1.372, 12.483], [10.194, 10.364, 15.339], [10.336, 5.196, 16.613], [4.657, 4.285, 16.552], [6.014, 1.254, 15.79], [2.499, 5.97, 14.301], [3.217, 6.531, 18.658], [4.743, 5.935, 15.839], [3.05, 5.309, 12.168]]}, "structure_after_r2SCAN": {"cell_angstrom": [10.5, 10.5, 29.0], "elements": "O O Si O O O O O O Si Si Si Si O O Si O Si O O O Si Si O O Si O O Si O O O O Si O Si Si O O Si O O O O O O O O Si O O O Si O O O O Si Si Si Si O Si Si O O O O O Si O O Hf O O Hf O Hf Hf O O O Hf Hf O O Hf O Hf O Hf O O O Hf O Hf O O O O O Hf O O O O O O O O O O O O O O O O Hf O O Hf Hf O O O Hf O O Hf Hf O O O Hf O O Hf Hf O Hf Hf Hf O O O Dy Dy O O Dy Dy Dy O O O O Al O O Al O Dy", "tags": "11001001010010001110111011101010100111100110100101100101011000010011101021212121212121112222221211111221222211121111211111121122221122221221212211111111111111111111", "positions_angstrom": [[9.807, 4.695, 13.898], [4.3, 8.492, 9.887], [0.344, 5.976, 6.23], [9.718, 9.804, 5.419], [1.076, 2.291, 10.577], [4.152, 6.838, 7.917], [7.251, 0.693, 5.303], [7.365, 5.485, 13.744], [0.529, 8.757, 7.537], [7.463, 0.427, 13.177], [0.458, 9.596, 8.91], [3.5, 6.407, 6.49], [5.95, 5.594, 12.917], [6.832, 5.11, 6.78], [0.654, 3.058, 7.962], [5.507, 4.121, 6.649], [7.104, 10.306, 9.755], [8.231, 9.459, 10.593], [7.839, 5.668, 9.138], [6.113, 8.684, 7.923], [2.929, 2.106, 8.65], [3.974, 3.218, 9.109], [7.719, 6.318, 10.625], [4.323, 5.068, 6.033], [1.747, 9.905, 13.904], [3.018, 10.327, 13.036], [3.127, 10.404, 19.562], [5.189, 3.599, 8.157], [1.286, 2.004, 9.005], [5.562, 2.706, 5.777], [8.92, 5.748, 11.557], [8.28, 10.356, 7.506], [8.454, 1.444, 14.048], [6.818, 10.139, 8.19], [4.544, 0.043, 5.387], [1.454, 2.241, 12.184], [3.853, 6.732, 14.7], [6.324, 5.888, 11.349], [9.633, 9.401, 9.789], [5.759, 1.071, 5.94], [3.595, 9.379, 7.537], [4.841, 6.79, 13.32], [3.724, 3.975, 10.406], [9.48, 6.137, 7.16], [1.763, 3.688, 12.797], [8.721, 3.647, 7.51], [3.735, 7.748, 5.528], [1.727, 9.186, 9.803], [0.486, 8.895, 5.903], [9.224, 7.321, 13.723], [7.731, 7.923, 10.61], [1.92, 6.02, 6.708], [4.563, 8.34, 8.341], [7.109, 9.698, 14.202], [1.916, 9.595, 5.458], [5.038, 4.279, 12.984], [0.292, 7.362, 5.334], [2.846, 8.364, 10.645], [9.998, 1.283, 14.463], [8.717, 0.44, 6.035], [3.476, 9.358, 5.909], [0.119, 4.393, 5.751], [10.071, 3.192, 6.746], [8.961, 5.854, 13.187], [9.642, 1.796, 6.033], [0.574, 0.648, 8.533], [2.435, 6.862, 10.914], [3.206, 9.187, 11.959], [6.341, 1.377, 12.601], [8.234, 5.179, 7.647], [8.385, 10.183, 12.012], [5.866, 0.78, 7.536], [6.656, 5.723, 21.942], [6.621, 5.491, 19.805], [4.907, 6.837, 21.652], [6.378, 6.74, 17.902], [6.655, 4.35, 23.415], [4.904, 3.9, 19.464], [1.408, 3.06, 23.043], [1.021, -0.049, 17.659], [3.158, 4.351, 23.413], [6.68, 0.193, 19.916], [8.407, 8.31, 23.038], [6.608, 1.873, 17.34], [1.41, 9.565, 21.456], [8.354, 0.363, 17.689], [8.357, 4.25, 19.214], [1.957, 5.33, 17.74], [3.156, 5.723, 21.94], [3.156, 9.6, 23.414], [10.157, 0.477, 21.938], [10.157, 4.353, 23.415], [3.157, 1.91, 23.469], [6.657, 7.16, 23.467], [1.13, 9.355, 19.322], [1.408, 4.314, 21.459], [0.187, 6.568, 17.798], [10.252, 5.497, 19.623], [3.42, 8.158, 15.354], [6.7, 2.975, 19.259], [8.1, 5.625, 17.675], [8.405, 4.315, 21.46], [8.407, 3.059, 23.042], [6.871, 8.015, 16.443], [10.157, 1.911, 23.467], [3.156, 7.159, 23.465], [4.907, 1.588, 21.652], [10.157, 7.162, 23.466], [10.122, 2.984, 19.365], [3.133, 0.15, 16.329], [4.516, 7.729, 18.402], [8.405, 9.564, 21.454], [5.242, 0.148, 17.824], [10.117, 0.303, 19.784], [3.153, 2.826, 19.699], [0.25, 7.96, 16.298], [8.406, 6.839, 21.651], [3.176, 5.466, 19.912], [4.732, 5.235, 17.952], [8.367, 9.647, 19.311], [3.458, 3.429, 15.416], [6.372, 3.674, 16.117], [3.165, 1.294, 17.935], [6.656, 0.474, 21.942], [1.528, 2.526, 17.753], [10.332, 2.403, 15.617], [10.156, 9.603, 23.408], [1.408, 8.31, 23.039], [4.906, 9.561, 21.458], [1.408, 1.591, 21.652], [10.118, 1.644, 17.839], [1.495, 3.974, 19.31], [4.908, 4.312, 21.457], [6.658, 1.91, 23.468], [6.658, 9.601, 23.414], [4.907, 8.307, 23.041], [4.652, 2.682, 17.684], [8.407, 1.59, 21.651], [3.156, 0.474, 21.943], [1.616, 9.404, 15.773], [1.406, 6.84, 21.65], [5.125, 9.432, 19.361], [10.156, 5.725, 21.943], [4.908, 3.058, 23.04], [1.911, 7.694, 18.541], [6.881, 8.251, 19.163], [9.882, 8.291, 18.944], [8.493, 4.251, 15.694], [1.38, 4.237, 15.132], [8.494, 2.913, 17.474], [0.31, 1.558, 13.084], [4.92, 2.213, 13.972], [5.277, 9.65, 15.653], [8.706, 8.616, 15.283], [4.327, 0.055, 13.899], [2.809, 1.332, 12.35], [10.192, 10.355, 15.223], [10.325, 5.137, 16.478], [4.703, 4.239, 16.369], [6.026, 1.202, 15.605], [2.526, 5.941, 14.212], [3.251, 6.442, 18.429], [4.792, 5.927, 15.715], [3.103, 5.263, 12.109]]}, "notes_on_the_results": {"known_limit": "Where our DFT code holds a lanthanide's 4f shell in the core, it uses pslibrary's PAW files with an added f projector. That projector was set by agreement with VASP, so a repeat in VASP isn't wholly independent. "}, "run_times": ["melt and quench of 2 cells with the learned potential PET-MAD, 64 runs (164 atoms): 2,226 to 5,604 s each on 4 vCPUs (AMD EPYC, Intel Xeon).", "r²SCAN relaxation in our DFT code, 128 runs (164 atoms): 126 to 999 s each on 16 vCPUs (AMD EPYC, Intel Xeon).", "HSE06 single point in our DFT code, 4 runs (164 atoms): 630 to 1,630 s each on 16 vCPUs (AMD EPYC, Intel Xeon)."]}